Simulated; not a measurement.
{"formula": "MnF3", "space_group": "C2/c", "property": "band gap and magnetic moments under pressure", "method": {"name": "r²SCAN+U (U = 1.7 eV on Mn), from cells of slightly less and more volume with the shape and atoms relaxed, at 0 K", "program": "dft", "known_error": "In our tests of r²SCAN on nine mostly stiff crystals without moments, the gap's dE/d ln V was on average 1.0 eV from the measured one and its dE/dP 7 meV per GPa, though a soft crystal's error per GPa can be many times that, and those tests say nothing of a magnet's slopes."}, "notes": ["The remaining notes are on the crystal's structure and ground state.", "In our tests on five chlorides and bromides, the gap in r²SCAN with a U was up to 1.5 eV too narrow. We have tested no fluoride, whose gap may be several eV too narrow.", "r²SCAN+U can choose the wrong magnetic order, or give one to a crystal that really has none."], "values": {"gap_slope_with_pressure_meV_per_GPa": 128, "gap_slope_with_log_volume_eV": -2.64, "least_direct_gap_slope_with_log_volume_eV": -2.35, "log_moment_slope_with_log_volume": 0.02, "hydrostatic_bulk_modulus_GPa": 20.6}, "structure": {"cell": {"a": 8.902, "b": 5.048, "c": 5.516, "beta": 125.25}, "sites": [["Mn", "4c", 0.25, 0.25, 0], ["F", "4e", 0, 0.6303, 0.25], ["F", "8f", 0.1929, 0.0376, 0.2604]], "relaxed_in": "r²SCAN+U (U = 1.7 eV on Mn)", "starting_structure": "a measured one from the Crystallography Open Database"}, "ground_state": {"method": "r²SCAN+U", "program": "dft", "energy_above_hull_meV_per_atom": 0, "band_gap_eV": 0.73, "magnetic_order": "ferromagnetic"}, "notes_on_the_results": {"notes": ["With 2% less and more volume (steps of 0.02 in ln V), and the shape and atoms relaxed, in the same magnetic order, the pressure changes by +0.44 and −0.39 GPa, which is a bulk modulus of 20.6 GPa. Each 1% of volume changes a by 0.49%, b by 0.60% and c by 0.06%, and the angles too.", "The r²SCAN+U gap changes by +52 meV when squeezed and by −54 meV when stretched, so dE/d ln V is −2.64 eV and dE/dP is 128.2 meV per GPa.", "The least direct gap changes by +47 meV when squeezed and by −47 meV when stretched, so its dE/d ln V is −2.35 eV and its dE/dP is 114.1 meV per GPa.", "The integral of the spin density's size, which is 1.03 μB per atom, changes by −0.04% when squeezed and by +0.04% when stretched, so d ln m/d ln V is 0.02. The net moment doesn't change.", "The remaining notes are on the crystal's structure and ground state.", "The gap depends on the magnetic order: on the k-points of the final runs in r²SCAN+U, an order with opposed spins at +7.9 meV per Mn has a gap about 1.0 eV wider than the given order's."]}, "run_times": {"this_property": ["r²SCAN+U relaxation in a fixed cell, 7 runs (8 atoms, 384 k-points, spin-polarised): from 13 s (1 step) to 22 s (5 steps) on 16 vCPUs (AMD EPYC), summing to 2.1 min.", "r²SCAN+U single point with band energies, 3 runs (8 atoms, 384 k-points, bands at 87 k-points, spin-polarised): 11 to 14 s each on 16 vCPUs (AMD EPYC), summing to 36 s.", "Together these used 44 vCPU-minutes."]}}